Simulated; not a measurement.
{"formula": "SrMgAl", "space_group": "Pnma", "property": "plasma frequency and Fermi velocity", "method": {"name": "r²SCAN", "program": "The DFT code and BoltzTraP2 26.3.1", "known_error": "In our tests on 28 metals, its plasma frequencies missed the measured ones by 13% in the median and were mostly too high, most of all in the magnets Fe and FeSn, at 1.7 and 2.6 times the measured."}, "notes": ["BoltzTraP2 interpolated the bands from 1840 irreducible k-points. The sums over the Fermi surface are at 300 K, without spin–orbit coupling. The plasma frequency is Drude's, unscreened. All electrons are taken to have one mean free path λ, which isn't calculated. Correlations that make electrons heavier are left out."], "structure": {"cell": {"a": 8.135, "b": 4.949, "c": 8.6}, "sites": [["Sr", "4c", 0.0041, 0.25, 0.1921], ["Mg", "4c", 0.1616, 0.25, 0.5717], ["Al", "4c", 0.2956, 0.25, 0.8973]], "relaxed_in": "r²SCAN", "starting_structure": "a calculated one from the Alexandria database"}, "values": {"plasma_frequency_eV": 2.95, "rms_fermi_velocity_1e5_m_per_s": 3.44, "resistivity_times_mean_free_path_1e-16_ohm_m2": 21.4, "lowest_plasma_frequency_eV": 2.35, "highest_plasma_frequency_eV": 3.64, "resistivity_times_mean_free_path_along_best_axis_1e-16_ohm_m2": 14.8, "resistivity_times_mean_free_path_along_worst_axis_1e-16_ohm_m2": 31.8}, "ground_state": {"method": "r²SCAN", "program": "dft", "energy_above_hull_meV_per_atom": 47, "magnetic_order": "none"}, "notes_on_the_results": {"notes": ["The plasma frequency is 3.64 eV along b, 2.69 along c and 2.35 along a, with a root mean square of 2.95. On their own k-mesh, these sums have 0.81 states per eV and atom at the Fermi level.", "The resistivity times λ is 14.8 × 10⁻¹⁶ Ω m² along b, 24.3 along c and 31.8 along a, with a harmonic mean of 21.4.", "The remaining notes are on the crystal's structure and ground state.", "Another structure of this formula, one from Alexandria in space group Imma, lies 11 meV per atom below the crystal."]}, "run_times": {"this_property": ["r²SCAN single point with band energies, 9 runs (12 atoms, 128 k-points): from 7 s (bands at 52 k-points) to 57 s (bands at 1,840 k-points) on 16 vCPUs (Intel Xeon), summing to 3.0 min.", "BoltzTraP2, band interpolation and Boltzmann transport, 5 runs (12 atoms): from 2 s (6 bands, 52 irreducible k-points) to 16 s (7 bands, 1,840 irreducible k-points) on 4 vCPUs (AMD EPYC), summing to 25 s.", "Together these used 50 vCPU-minutes."]}}